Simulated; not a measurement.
{"formula": "Ca5Sn2As6", "space_group": "Pbam", "property": "point defect", "of": {"defect": "As vacancy", "site": ["As", "4h", 0.0674, 0.3877, 0.5]}, "method": {"name": "r²SCAN+rVV10 supercell at one k-point, searched from several starting structures in PBEsol, corrected for its size, and set against HSE06's band edges", "program": "VASP 6.6.1, with our DFT code for the band edges and the permittivity, and pydefect 0.10.1 for the correction", "known_error": "Seven anion vacancies' levels were 0.6 eV from measured ones on average; formation energies were 0.5 eV off for Schottky and Frenkel pairs, nearly all in halides, and a like calculation of neutral oxygen vacancies was 0.8 eV off."}, "caution": "Some of these results are doubtful; see the notes after them.", "structure": {"cell": {"a": 11.806, "b": 13.577, "c": 4.124}, "sites": [["Ca", "2a", 0, 0, 0], ["Ca", "4g", 0.1234, 0.2396, 0], ["Ca", "4g", 0.128, 0.5656, 0], ["Sn", "4h", 0.2141, 0.8927, 0.5], ["As", "4g", 0.1259, 0.7982, 0], ["As", "4h", 0.0674, 0.3877, 0.5], ["As", "4h", 0.1693, 0.0808, 0.5]], "relaxed_in": "r²SCAN+rVV10", "starting_structure": "a calculated one from the Materials Project"}, "values": {"host_band_gap_eV": 0.8, "stable_charges": [1, 0], "further_charges_may_be_stable": true, "transition_levels": [{"charges": "+1/0", "above_valence_band_eV": 0.79, "below_conduction_band_eV": 0.01, "kind": "shallow donor"}], "formation_energy_with_fermi_level_at_valence_band_top_eV": {"+1": -0.08, "0": 0.71}, "formation_energy_with_fermi_level_in_mid_gap_eV": 0.32, "growth_for_these_energies": {"favours_the_defect": "most", "chemical_potentials_from_elements_at_0_K_eV": {"As": -0.66}, "in_equilibrium_with": ["solid Ca₅As₄ (structure by analogy)", "solid CaSnAs from Alexandria"]}, "opposite_growth": {"chemical_potentials_from_elements_at_0_K_eV": {"As": -0.06}, "in_equilibrium_with": ["solid CaSn₂As₂ (structure by analogy)", "solid CaAs₃ from the Materials Project"], "adds_to_formation_energy_eV": 0.6}}, "ground_state": {"method": "r²SCAN+rVV10", "program": "our DFT code", "energy_above_hull_meV_per_atom": 0, "magnetic_order": "none"}, "notes_on_the_results": {"notes": ["Charges from +3 to +1 were calculated, in a supercell of 78 atoms whose images lie 11.8 Å apart. There, at one mean-value k-point, away from Γ, VASP relaxed seven defect structures with PBEsol, and then, with r²SCAN+rVV10, the best at each charge that the defect held. A relaxation stops, often at its first step in the second functional, once it is predicted to gain under 4 meV more in the first or 8 meV in the second, and that gain is counted. One that runs out of steps may have up to 50 meV left. The size correction (after Kumagai and Oba) uses a static permittivity of 18 to 21 by axis. Of three sites it is on the one that is lowest at a charge of +3, by 0.58 and 0.66 eV in PBEsol. Its other charges were started only there, and on another site its levels may differ.", "Aligned by the mean electrostatic potential, HSE06's valence-band top lies 0.14 eV below r²SCAN+rVV10's, and its conduction-band bottom 0.13 eV above r²SCAN+rVV10's, whose gap is 0.53 eV with the supercell's settings. These values leave out spin–orbit coupling, which hardly changes the ground state's gap. Unless it is said below, a deep level stays put while those edges move, so its depth changes by that edge's shift.", "The level (+1/0) is shallow: no supercell had that charge, and a hydrogen-like model with a calculated band mass of 0.19 free-electron masses binds it by under 0.01 eV.", "At a charge of +1, its nearest Sn (at first 2.58 Å away) moves about 0.4 Å inwards, and its 2 nearest Ca (at first 2.96 Å away) move about 0.1 Å outwards.", "No run was made at a charge of 0, so a deeper state there isn't ruled out. No run was made at a negative charge, since the search stops where PBEsol shows no level of the defect's own for more electrons, so such a state isn't ruled out.", "A separate search, for the crystal's doping limits, found this defect lower, with a formation energy at the valence-band top of 1.32 eV at a charge of −1, though perhaps on another site. So a stable charge or a level may be missing or wrong here.", "With the Fermi level less than 0.08 eV above the valence-band top its energy is below zero, so it would form until it had pushed the Fermi level back.", "The remaining notes are on the crystal's structure and ground state.", "At its size, the gap in r²SCAN+rVV10 is typically 20 to 40% too narrow, by our tests, and can be under half the real one."]}, "run_times": {"this_property": ["Our DFT code, r²SCAN single point (26 atoms, 20 k-points): 49 s on 4 vCPUs (AMD EPYC).", "Our DFT code, r²SCAN single point (26 atoms, 72 k-points): 22 s on 16 vCPUs (AMD EPYC).", "Our DFT code, r²SCAN single point with band energies, 2 runs (26 atoms, 40 k-points): 20 s (bands at 21 k-points) and 45 s (bands at 75 k-points) on 16 vCPUs (AMD EPYC).", "Our DFT code, HSE06 single point with band energies (26 atoms, 24 k-points, bands at 7 k-points): 7.2 min on 32 vCPUs (AMD EPYC).", "Our DFT code, r²SCAN single point with band energies (26 atoms, 32 k-points, bands at 4 k-points): 47 s on 4 vCPUs (AMD EPYC).", "Our DFT code, r²SCAN DFPT Γ-point phonons, permittivity and Born charges with their ground state (26 atoms, 72 k-points, further k-points of its own for the field's response): 9.7 min on 16 vCPUs (AMD EPYC).", "pydefect, finite-size charge corrections, 8 runs: 2 to 3 s each on 4 vCPUs (Intel Xeon), summing to 19 s.", "Its runs, timed or not, include those on the perfect crystal, and any on an element, but not those behind its hull of competing phases."]}}